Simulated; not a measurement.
{"material": "BiInO₃/LaSc₀.₅Lu₀.₅O₃ on BiInO₃(001)", "family": "junctions of perovskite oxides", "design": {"substrate": "BiInO3", "face": "001", "first": "BiInO3", "second": "LaSc0.5Lu0.5O3"}, "junction": "BiInO₃/LaSc₀.₅Lu₀.₅O₃ on BiInO₃(001)", "structure": "perovskite", "substrate": "BiInO₃", "face": "(001)", "method": {"program": "dft", "version": "0.2.0 for most permittivities and relaxations of superlattices", "settings": "PAW at 520 eV. Each layer is relaxed in r²SCAN as a strained bulk crystal. Its band edges are those of a dielectric-dependent hybrid, which is PBE0 with its share of exact exchange set once to the inverse of the layer's electronic permittivity in r²SCAN. r²SCAN adds the shifts from a finer k-mesh and from spin–orbit coupling. The potentials at the atoms of an r²SCAN superlattice line up the two layers, whose middles are held while the interfaces relax, and the barriers are the mean of its two interfaces'."}, "check_against_measurements": {"summary": "The barrier for holes was compared with five measured junctions (Schafranek et al., 2011; Treske et al., 2015; Baniecki et al., 2017; Kim et al., 2019; Hoffmann et al., 2026), which are too few for a verdict. Two of the five are photoemission values that their authors think 0.3 and 0.4 eV too small, and two more junctions were left out since laboratories disagree. Its mean error was 0.58 eV in a value, more than the measured values' mean size of 0.34 eV, and 0.43 eV in a change between two junctions, which beats predicting no change (0.73 eV) only through one of the five. Two barriers calculated as 1.1 eV were measured as 0.16 and 0.30 eV, and one calculated as −0.54 eV as 0.15 eV. HSE06, which hadn't been chosen beforehand, did better on the same five, with 0.37 eV in a value and 0.16 eV in a change. The barrier for electrons did worse than predicting no change, with a mean error of 1.2 eV on six junctions, whose values were derived from valence offsets and gaps, or from tunnelling fits that their authors call underestimates (Kim et al., 2017 and 2019; Cho et al., 2021). Alloys and the gaps are unchecked.", "properties": {"barrier for holes": {"bar": "missed, with too few cases, an error in a change of 0.43 eV, against a bar of 0.35 and 0.73 for predicting no change, and an error in a value of 0.58 eV, against a bar of 0.17", "least_change_taken_as_resolved": "0.75 eV"}}, "failed": {"barrier for electrons": "an error in a change of 0.83 eV, against a bar of 0.13 and 0.27 for predicting no change"}}, "warnings": "An alloy is one small ordered cell, the interfaces are undoped, and the atoms don't vibrate. Whether a layer could be grown, or would relax its strain, separate or take another structure, is untested. Each bulk layer keeps a centre of inversion, so a ferroelectric is calculated unpolarised. The superlattice's free planes can polarise. In five junctions with a titanate, barring their moves in the plane changed the r²SCAN line-up by up to 0.05 eV. Relaxed in the DFT code's r²SCAN, eleven alloys' lattice constants lay from 0.1% below to 0.8% above the interpolated ones, so an alloy's strains can be out by that much. Two B cations in equal amounts are in rock-salt order, whose gap may be far from a random alloy's. The layers share an AO plane at one interface and a BO₂ plane at the other, and the barriers are the mean of the two. Those planes leave no charge even where the cations' valences differ, so any electron gas is left out.", "definitions": "The barrier for electrons is the second layer's conduction edge less the first's, and that for holes is the first's valence edge less the second's. Of the four methods, the last is the result, and the only one that the check against measurements speaks of. The substrate only sets the lattice in the plane. Strain is positive under tension, against a lattice that in an alloy is interpolated linearly between calculated ones.", "barriers_from_the_first_layer_into_the_second_eV": {"r²SCAN": {"electrons": 1.251, "holes": 0.204}, "HSE06": {"electrons": 1.735, "holes": 0.606}, "dielectric-dependent hybrid": {"electrons": 1.872, "holes": 0.801}, "that hybrid with spin–orbit coupling": {"electrons": 2.281, "holes": 0.613}}, "calculated_alignment": "straddling (type I)", "layers": [{"material": "BiInO₃", "is_an_ordered_model_of_an_alloy": false, "strains_along_the_cell_vectors_in_the_plane_percent": [0.0, 0.0], "principal_strains_in_the_plane_percent": [0.0, 0.0], "strain_along_the_growth_percent": -0.2, "mean_bonds_A": {"In–O": 2.182}, "mean_B_O_B_angles_degrees": {"in the plane": 140.2, "across the plane": 137.7}, "electronic_permittivity_r2scan": 5.78, "share_of_exact_exchange": 0.173, "orbitals_of_the_edges_r2scan": {"valence": {"O 2p": 0.772, "In 4d": 0.006, "Bi 6s": 0.2, "Bi 6p": 0.021}, "conduction": {"O 2s": 0.158, "O 2p": 0.066, "In 5s": 0.282, "In 5p": 0.054, "Bi 6s": 0.019, "Bi 6p": 0.42}}, "gap_eV": {"r²SCAN": 3.014, "HSE06": 3.686, "dielectric-dependent hybrid": 3.809, "that hybrid with spin–orbit coupling": 3.432}, "structure_before_relaxing_A": {"symbols": ["O", "O", "O", "O", "O", "O", "O", "O", "O", "O", "O", "O", "In", "In", "In", "In", "Bi", "Bi", "Bi", "Bi"], "cell": [[5.792, 0.0, 0.0], [0.0, 5.792, 0.0], [0.0, 0.0, 8.191]], "positions": [[1.3032, 1.5928, -0.204778], [4.1992, 1.3032, 0.204778], [1.5928, 4.4888, -0.204778], [4.4888, 4.1992, 0.204778], [0.289596, 0.0, 2.04775], [2.606404, 2.896, 2.04775], [1.3032, 1.5928, 4.300278], [4.1992, 1.3032, 3.890722], [1.5928, 4.4888, 4.300278], [4.4888, 4.1992, 3.890722], [-0.289596, 0.0, 6.14325], [3.185596, 2.896, 6.14325], [0.0, 0.0, 0.0], [2.896, 2.896, 0.0], [0.0, 0.0, 4.0955], [2.896, 2.896, 4.0955], [2.896, 0.0, 2.04775], [0.0, 2.896, 2.04775], [2.896, 0.0, 6.14325], [0.0, 2.896, 6.14325]]}, "structure_after_relaxing_A": {"symbols": ["O", "O", "O", "O", "O", "O", "O", "O", "O", "O", "O", "O", "In", "In", "In", "In", "Bi", "Bi", "Bi", "Bi"], "cell": [[5.792, 0.0, 0.0], [0.0, 5.792, 0.0], [0.0, 0.0, 8.174928]], "positions": [[1.026918, 1.819899, 7.691001], [3.922918, 1.076101, 0.483927], [1.869082, 4.715899, 7.691001], [4.765082, 3.972101, 0.483927], [0.757773, 0.227139, 2.043732], [2.138227, 3.123139, 2.043732], [1.026918, 1.819899, 4.571391], [3.922918, 1.076101, 3.603537], [1.869082, 4.715899, 4.571391], [4.765082, 3.972101, 3.603537], [5.034227, -0.227139, 6.131196], [3.653773, 2.668861, 6.131196], [-0.0, 0.0, -0.0], [2.896, 2.896, -0.0], [0.0, 0.0, 4.087464], [2.896, 2.896, 4.087464], [2.942286, -0.217598, 2.043732], [-0.046286, 2.678402, 2.043732], [2.849714, 0.217598, 6.131196], [0.046286, 3.113598, 6.131196]]}}, {"material": "LaSc₀.₅Lu₀.₅O₃", "is_an_ordered_model_of_an_alloy": true, "strains_along_the_cell_vectors_in_the_plane_percent": [-0.55, -0.55], "principal_strains_in_the_plane_percent": [-0.55, -0.55], "strain_along_the_growth_percent": 0.48, "mean_bonds_A": {"Sc–O": 2.111, "Lu–O": 2.195}, "warning": "The spin–orbit shift of a valence edge with Lu 4f in it is r²SCAN's, and is too large. In LaLuO₃ the DFT code gives 0.21 eV in r²SCAN, and 0.04 eV in the hybrid itself.", "mean_B_O_B_angles_degrees": {"in the plane": 145.8, "across the plane": 144.2}, "electronic_permittivity_r2scan": 4.51, "share_of_exact_exchange": 0.222, "orbitals_of_the_edges_r2scan": {"valence": {"O 2p": 0.759, "Lu 4f": 0.199, "La 5p": 0.007, "La 5d": 0.023, "La 4f": 0.007}, "conduction": {"O 2p": 0.022, "Sc 3d": 0.348, "Lu 5d": 0.161, "La 5d": 0.11, "La 4f": 0.358}}, "gap_eV": {"r²SCAN": 4.469, "HSE06": 6.028, "dielectric-dependent hybrid": 6.481, "that hybrid with spin–orbit coupling": 6.326}, "structure_before_relaxing_A": {"symbols": ["O", "O", "O", "O", "O", "O", "O", "O", "O", "O", "O", "O", "Sc", "Lu", "Lu", "Sc", "La", "La", "La", "La"], "cell": [[5.792, 0.0, 0.0], [0.0, 5.792, 0.0], [0.0, 0.0, 8.263272]], "positions": [[1.3032, 1.5928, -0.206591], [4.1992, 1.3032, 0.206591], [1.5928, 4.4888, -0.206591], [4.4888, 4.1992, 0.206591], [0.289587, 0.0, 2.065818], [2.606413, 2.896, 2.065818], [1.3032, 1.5928, 4.338227], [4.1992, 1.3032, 3.925044], [1.5928, 4.4888, 4.338227], [4.4888, 4.1992, 3.925044], [-0.289587, 0.0, 6.197454], [3.185587, 2.896, 6.197454], [0.0, 0.0, 0.0], [2.896, 2.896, 0.0], [0.0, 0.0, 4.131636], [2.896, 2.896, 4.131636], [2.896, 0.0, 2.065818], [0.0, 2.896, 2.065818], [2.896, 0.0, 6.197454], [0.0, 2.896, 6.197454]]}, "structure_after_relaxing_A": {"symbols": ["O", "O", "O", "O", "O", "O", "O", "O", "O", "O", "O", "O", "Sc", "Lu", "Lu", "Sc", "La", "La", "La", "La"], "cell": [[5.792, 0.0, 0.0], [0.0, 5.792, 0.0], [0.04261, 0.0, 8.27574]], "positions": [[1.169388, 1.709369, 7.791111], [4.102559, 1.136975, 0.486758], [1.73205, 4.655025, 7.788982], [4.665222, 4.082631, 0.484629], [0.640809, 0.222844, 2.024996], [2.276496, 3.118844, 2.112874], [1.227864, 1.759025, 4.624628], [4.044083, 1.186631, 3.653241], [1.790527, 4.605369, 4.622499], [4.606746, 4.032975, 3.651112], [5.193801, -0.222844, 6.250744], [3.558114, 2.673156, 6.162866], [-0.0, 0.0, -0.0], [2.896, 2.896, -0.0], [0.021305, 0.0, 4.13787], [2.917305, 2.896, 4.13787], [2.975978, -0.247987, 2.076351], [-0.058673, 2.648013, 2.061519], [2.858632, 0.247987, 6.199389], [0.101283, 3.143987, 6.214221]]}}], "superlattice": {"thicknesses_A": {"BiInO₃": 22.5, "LaSc₀.₅Lu₀.₅O₃": 26.9}, "atoms_held": [1, 3, 6, 8, 11, 14, 17, 20, 23, 26, 29, 31, 34, 36, 39, 42, 45, 48, 51, 53, 56, 59, 63, 66, 70, 73, 76, 79, 82, 85, 89, 92, 95, 98, 102, 105, 108, 111, 115, 118], "structure_before_relaxing_A": {"symbols": ["O", "O", "O", "O", "O", "O", "O", "O", "O", "O", "O", "O", "O", "O", "O", "O", "O", "O", "O", "O", "O", "O", "O", "O", "O", "O", "O", "O", "O", "O", "O", "O", "O", "In", "In", "In", "In", "In", "In", "In", "In", "In", "In", "In", "Bi", "Bi", "Bi", "Bi", "Bi", "Bi", "Bi", "Bi", "Bi", "Bi", "Bi", "O", "O", "O", "O", "O", "O", "O", "O", "O", "O", "O", "O", "O", "O", "O", "O", "O", "O", "O", "O", "O", "O", "O", "O", "O", "O", "O", "O", "O", "O", "O", "O", "O", "O", "O", "O", "O", "O", "O", "Sc", "Sc", "Sc", "Lu", "Lu", "Lu", "Lu", "Lu", "Lu", "Lu", "Sc", "Sc", "Sc", "La", "La", "La", "La", "La", "La", "La", "La", "La", "La", "La", "La", "La"], "cell": [[5.792, 0.0, 0.0], [0.0, 5.792, 0.0], [0.138482, 0.0, 49.377207]], "positions": [[1.1654, 1.819899, 48.89328], [1.026918, 1.819899, 7.691001], [1.026918, 1.819899, 15.865929], [3.922918, 1.076101, 8.658855], [3.922918, 1.076101, 16.833783], [2.007564, 4.715899, 48.89328], [1.869082, 4.715899, 7.691001], [1.869082, 4.715899, 15.865929], [4.765082, 3.972101, 8.658855], [4.765082, 3.972101, 16.833783], [0.757773, 0.227139, 2.043732], [0.757773, 0.227139, 10.21866], [0.757773, 0.227139, 18.393588], [2.138227, 3.123139, 2.043732], [2.138227, 3.123139, 10.21866], [2.138227, 3.123139, 18.393588], [1.026918, 1.819899, 4.571391], [1.026918, 1.819899, 12.746319], [1.026918, 1.819899, 20.921247], [3.922918, 1.076101, 3.603537], [3.922918, 1.076101, 11.778465], [3.922918, 1.076101, 19.953393], [1.869082, 4.715899, 4.571391], [1.869082, 4.715899, 12.746319], [1.869082, 4.715899, 20.921247], [4.765082, 3.972101, 3.603537], [4.765082, 3.972101, 11.778465], [4.765082, 3.972101, 19.953393], [5.034227, 5.564861, 6.131196], [5.034227, 5.564861, 14.306124], [3.653773, 2.668861, 6.131196], [3.653773, 2.668861, 14.306124], [3.653773, 2.668861, 22.481052], [0.0, -0.0, -0.0], [5.792, -0.0, 8.174928], [5.792, -0.0, 16.349856], [2.896, 2.896, 8.174928], [2.896, 2.896, 16.349856], [5.792, -0.0, 4.087464], [5.792, -0.0, 12.262392], [5.792, -0.0, 20.43732], [2.896, 2.896, 4.087464], [2.896, 2.896, 12.262392], [2.896, 2.896, 20.43732], [2.942286, 5.574402, 2.043732], [2.942286, 5.574402, 10.21866], [2.942286, 5.574402, 18.393588], [5.745714, 2.678402, 2.043732], [5.745714, 2.678402, 10.21866], [5.745714, 2.678402, 18.393588], [2.849714, 0.217598, 6.131196], [2.849714, 0.217598, 14.306124], [0.046286, 3.113598, 6.131196], [0.046286, 3.113598, 14.306124], [5.838286, 3.113598, 22.481052], [1.137431, 1.709369, 24.065358], [1.180041, 1.709369, 32.341098], [1.222651, 1.709369, 40.616838], [4.113212, 1.136975, 25.036745], [4.155822, 1.136975, 33.312485], [4.198432, 1.136975, 41.588225], [4.102559, 1.136975, 0.486758], [1.700093, 4.655025, 24.063229], [1.742703, 4.655025, 32.338969], [1.785313, 4.655025, 40.614709], [4.675875, 4.082631, 25.034616], [4.718485, 4.082631, 33.310356], [4.761095, 4.082631, 41.586096], [4.665222, 4.082631, 0.484629], [0.651462, 0.222844, 26.574983], [0.694072, 0.222844, 34.850723], [0.736682, 0.222844, 43.126463], [2.287149, 3.118844, 26.662861], [2.329759, 3.118844, 34.938601], [2.372369, 3.118844, 43.214341], [1.238517, 1.759025, 29.174615], [1.281127, 1.759025, 37.450355], [1.323737, 1.759025, 45.726095], [4.054736, 1.186631, 28.203228], [4.097346, 1.186631, 36.478968], [4.139956, 1.186631, 44.754708], [1.80118, 4.605369, 29.172486], [1.84379, 4.605369, 37.448226], [1.8864, 4.605369, 45.723966], [4.617399, 4.032975, 28.201099], [4.660009, 4.032975, 36.476839], [4.702619, 4.032975, 44.752579], [5.161844, 5.569156, 22.524991], [5.204454, 5.569156, 30.800731], [5.247064, 5.569156, 39.076471], [5.289674, 5.569156, 47.352211], [3.568767, 2.673156, 30.712853], [3.611377, 2.673156, 38.988593], [3.653987, 2.673156, 47.264333], [5.802653, -0.0, 24.549987], [5.845263, -0.0, 32.825727], [5.887873, -0.0, 41.101467], [2.906653, 2.896, 24.549987], [2.949263, 2.896, 32.825727], [2.991873, 2.896, 41.101467], [2.896, 2.896, -0.0], [5.823958, -0.0, 28.687857], [5.866568, -0.0, 36.963597], [5.909178, -0.0, 45.239337], [2.927958, 2.896, 28.687857], [2.970568, 2.896, 36.963597], [3.013178, 2.896, 45.239337], [2.986631, 5.544013, 26.626338], [3.029241, 5.544013, 34.902078], [3.071851, 5.544013, 43.177818], [5.74398, 2.648013, 26.611506], [5.78659, 2.648013, 34.887246], [5.8292, 2.648013, 43.162986], [2.826675, 0.247987, 22.473636], [2.869285, 0.247987, 30.749376], [2.911895, 0.247987, 39.025116], [2.954505, 0.247987, 47.300856], [0.111936, 3.143987, 30.764208], [0.154546, 3.143987, 39.039948], [0.197156, 3.143987, 47.315688]]}, "structure_after_relaxing_A": {"symbols": ["O", "O", "O", "O", "O", "O", "O", "O", "O", "O", "O", "O", "O", "O", "O", "O", "O", "O", "O", "O", "O", "O", "O", "O", "O", "O", "O", "O", "O", "O", "O", "O", "O", "In", "In", "In", "In", "In", "In", "In", "In", "In", "In", "In", "Bi", "Bi", "Bi", "Bi", "Bi", "Bi", "Bi", "Bi", "Bi", "Bi", "Bi", "O", "O", "O", "O", "O", "O", "O", "O", "O", "O", "O", "O", "O", "O", "O", "O", "O", "O", "O", "O", "O", "O", "O", "O", "O", "O", "O", "O", "O", "O", "O", "O", "O", "O", "O", "O", "O", "O", "O", "Sc", "Sc", "Sc", "Lu", "Lu", "Lu", "Lu", "Lu", "Lu", "Lu", "Sc", "Sc", "Sc", "La", "La", "La", "La", "La", "La", "La", "La", "La", "La", "La", "La", "La"], "cell": [[5.792, 0.0, 0.0], [0.0, 5.792, 0.0], [0.138482, 0.0, 49.377207]], "positions": [[1.294201, 1.700227, 48.823963], [1.026918, 1.819899, 7.691001], [1.029671, 1.815321, 15.863465], [3.922918, 1.076101, 8.658855], [3.937035, 1.077983, 16.854366], [1.857034, 4.60764, 48.798554], [1.869082, 4.715899, 7.691001], [1.872843, 4.713396, 15.860782], [4.765082, 3.972101, 8.658855], [4.787844, 3.952157, 16.808881], [0.772637, 0.227551, 2.067027], [0.757773, 0.227139, 10.21866], [0.754291, 0.23096, 18.401184], [2.133321, 3.109062, 2.085268], [2.138227, 3.123139, 10.21866], [2.139784, 3.10209, 18.372882], [1.024685, 1.819841, 4.59444], [1.026918, 1.819899, 12.746319], [1.110988, 1.75782, 20.999249], [3.919773, 1.07629, 3.611615], [3.922918, 1.076101, 11.778465], [3.902758, 1.034779, 19.993407], [1.868978, 4.71949, 4.597128], [1.869082, 4.715899, 12.746319], [1.81751, 4.65834, 20.902203], [4.765561, 3.975477, 3.604105], [4.765082, 3.972101, 11.778465], [4.757022, 3.95557, 19.932929], [5.032854, 5.568264, 6.134594], [5.034227, 5.564861, 14.306124], [3.655881, 2.673785, 6.135765], [3.653773, 2.668861, 14.306124], [3.639717, 2.648995, 22.463415], [0.007555, -0.008469, -0.001728], [5.792, 0.0, 8.174928], [5.79565, -0.003936, 16.35224], [2.896, 2.896, 8.174928], [2.900137, 2.891531, 16.344094], [5.799476, 0.000392, 4.097232], [5.792, 0.0, 12.262392], [5.795063, -0.024948, 20.461462], [2.891046, 2.901886, 4.103987], [2.896, 2.896, 12.262392], [2.904663, 2.900476, 20.41396], [2.953147, 5.590727, 2.06955], [2.942286, 5.574402, 10.21866], [2.934104, 5.572767, 18.41134], [5.756623, 2.682122, 2.063972], [5.745714, 2.678402, 10.21866], [5.74725, 2.671642, 18.368403], [2.848908, 0.222894, 6.143127], [2.849714, 0.217598, 14.306124], [0.048478, 3.117891, 6.141783], [0.046286, 3.113598, 14.306124], [5.87393, 3.073166, 22.492007], [1.095738, 1.781499, 24.036839], [1.180041, 1.709369, 32.341098], [1.221343, 1.710424, 40.612935], [4.114907, 1.153158, 25.040203], [4.155822, 1.136975, 33.312485], [4.195153, 1.132785, 41.57435], [3.927447, 1.003762, 0.464084], [1.808272, 4.762601, 24.191472], [1.742703, 4.655025, 32.338969], [1.787165, 4.655698, 40.612232], [4.668963, 4.118533, 25.080759], [4.718485, 4.082631, 33.310356], [4.764044, 4.078708, 41.572162], [4.813606, 3.910001, 0.447923], [0.647268, 0.254764, 26.5723], [0.694072, 0.222844, 34.850723], [0.733909, 0.222088, 43.1079], [2.293846, 3.100013, 26.665906], [2.329759, 3.118844, 34.938601], [2.375278, 3.115205, 43.199975], [1.242157, 1.761957, 29.180469], [1.281127, 1.759025, 37.450355], [1.328366, 1.753943, 45.69224], [4.062677, 1.197319, 28.210033], [4.097346, 1.186631, 36.478968], [4.13903, 1.189785, 44.734878], [1.803259, 4.610488, 29.165009], [1.84379, 4.605369, 37.448226], [1.880732, 4.601038, 45.678215], [4.620951, 4.037452, 28.21396], [4.660009, 4.032975, 36.476839], [4.70034, 4.032423, 44.731595], [5.179657, 5.607336, 22.524836], [5.205627, 5.57233, 30.80169], [5.247064, 5.569156, 39.076471], [5.264558, 5.556637, 47.307126], [3.569165, 2.675501, 30.71606], [3.611377, 2.673156, 38.988593], [3.660235, 2.668603, 47.264483], [5.802927, -0.013862, 24.55011], [5.845263, 0.0, 32.825727], [5.885625, -0.000351, 41.092005], [2.922925, 2.92218, 24.574907], [2.949263, 2.896, 32.825727], [2.993364, 2.894905, 41.093895], [2.890606, 2.902118, -0.009437], [5.824256, 0.005754, 28.690794], [5.866568, 0.0, 36.963597], [5.904394, 2.6e-05, 45.210082], [2.931641, 2.899298, 28.693993], [2.970568, 2.896, 36.963597], [3.016261, 2.897786, 45.219298], [2.98065, 5.55388, 26.627034], [3.029241, 5.544013, 34.902078], [3.065312, 5.542336, 43.162646], [5.741775, 2.649566, 26.626316], [5.78659, 2.648013, 34.887246], [5.833887, 2.648219, 43.147656], [2.855476, 0.24614, 22.50789], [2.869395, 0.249782, 30.75071], [2.911895, 0.247987, 39.025116], [2.940171, 0.260969, 47.256834], [0.111007, 3.14611, 30.765695], [0.154546, 3.143987, 39.039948], [0.207888, 3.152542, 47.283093]]}}, "run_times": ["r²SCAN relaxation of a strained layer in the DFT code, 4 runs (20 atoms): 45 to 110 s each on 16 vCPUs (AMD EPYC, Intel Xeon).", "r²SCAN bands and permittivity of a strained layer in the DFT code, 2 runs (20 atoms): 79 to 115 s each on 16 vCPUs (AMD EPYC, Intel Xeon).", "r²SCAN, HSE06, dielectric-dependent hybrid and spin–orbit levels of a strained layer in the DFT code, 2 runs (20 atoms): 171 to 212 s each on 16 vCPUs (AMD EPYC).", "r²SCAN relaxation of the superlattice (120 atoms): 432 s on 16 vCPUs (Intel Xeon)."]}